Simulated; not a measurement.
{"formula": "Ba5Y8Mn4O21", "space_group": "I4/m", "property": "a calculation that gave no result", "of": {"calculation": "a core-hole calculation", "settings": {"element": "Mn", "functional": "r2scan+u"}}, "method": {"name": "a core-hole calculation in r²SCAN+U, for the crystal as relaxed in r²SCAN+U (U = 1.7 eV on Mn)", "program": "dft"}, "notes": ["The remaining notes are on the crystal's structure and ground state.", "In our tests on oxides of divalent Mn or Ni, the gap in r²SCAN with a U was mostly too narrow, by up to 1.8 eV.", "r²SCAN+U can choose the wrong magnetic order, or give one to a crystal that really has none."], "caution": "The crystal's structure or ground state is in some doubt; see the notes after the results.", "structure": {"cell": {"a": 13.876, "c": 5.751}, "sites": [["Ba", "2a", 0, 0, 0], ["Ba", "8h", 0.139, 0.4657, 0], ["Y", "8h", 0.1696, 0.7519, 0], ["Y", "8h", 0.3582, 0.5889, 0], ["Mn", "8h", 0.0402, 0.2492, 0], ["O", "2b", 0, 0, 0.5], ["O", "8h", 0.038, 0.6269, 0], ["O", "16i", 0.0485, 0.8222, 0.2511], ["O", "16i", 0.1489, 0.2574, 0.2507]], "relaxed_in": "r²SCAN+U (U = 1.7 eV on Mn)", "starting_structure": "a calculated one from the Materials Project"}, "ground_state": {"method": "r²SCAN+U", "program": "dft", "energy_above_hull_meV_per_atom": 0, "magnetic_order": "antiferromagnetic"}, "notes_on_the_results": {"notes": ["The electrons did not reach self-consistency.", "The remaining notes are on the crystal's structure and ground state.", "In rougher runs, whose k-points may differ, another magnetic order lies only 2.0 meV per Mn above the one that is given, and has a gap in r²SCAN+U that is about 0.3 eV narrower."]}, "run_times": {"this_calculation": ["r²SCAN+U single point (76 atoms, 6 k-points, spin-polarised): 27 s on 16 vCPUs (AMD EPYC).", "PBEsol+U DFPT permittivity and Born charges with their ground state (76 atoms, 18 k-points, further k-points of its own for the field's response, spin-polarised): 13 min on 16 vCPUs (AMD EPYC).", "pydefect, image-charge correction: 3 s on 4 vCPUs (AMD EPYC).", "r²SCAN+U ΔSCF core-level binding energy from a ground state and a core-hole run, with its SCF unconverged (76 atoms, 6 k-points, spin-polarised): 8.5 min on 16 vCPUs (AMD EPYC).", "Together these used 5.9 vCPU-hours."]}}